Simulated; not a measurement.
{"material": "amorphous Si₆₇Ca₃₃ oxynitride with 18% N", "nominal_atomic_percent": {"Ca": 13.03, "N": 10.89, "O": 49.62, "Si": 26.46}, "how_its_cells_were_made": "The learned potential PET-MAD-S 1.6 cooled 6 melts of about 101 atoms (starting temperature 3700 to 4100 K) at 82 to 91 K/ps, with its pressure corrected to DFT's, to 45% of their starting temperature, and then to 300 K in a few ps. VASP, in r²SCAN+rVV10 without spin, then relaxed each glass's atoms and volume at 0 K. Springs kept the hot anions from pairing. So fast a quench leaves more disorder than a real glass has, and the composition may really crystallise or unmix.", "cell": "Number 2 of 6. One cell's values scatter about the glass's.", "atoms_in_the_cell": {"Ca": 13, "N": 12, "O": 51, "Si": 28}, "structure": {"method": "A learned potential's quench, last relaxed in r²SCAN+rVV10 by our DFT code.", "cubic_cell_side_angstrom": 11.136, "positions_angstrom": {"Ca": [[7.83, 2.21, 6.21], [7.63, 6.5, 10.89], [8.46, 5.17, 3.06], [3.83, 10.16, 2.07], [3.53, 4.28, 1.52], [0.02, 4.31, 1.2], [11.12, 7.54, 6.55], [0.57, 7.21, 9.58], [8.58, 8.95, 5.15], [5.1, 4.72, 9.32], [6.4, 2.09, 0.85], [3.16, 1.75, 6.33], [0.57, 10.71, 4.04]], "N": [[1.43, 10.78, 1.64], [7.35, 0.02, 5.3], [1.72, 2.52, 1.58], [9.54, 0.72, 3.63], [8.37, 10.42, 9.85], [0.92, 2.73, 8.05], [7.74, 9.69, 3.0], [10.02, 0.78, 8.03], [10.63, 9.17, 8.6], [2.51, 6.53, 5.37], [7.08, 7.7, 6.45], [0.18, 5.39, 7.94]], "O": [[4.98, 7.38, 4.73], [8.69, 3.32, 4.42], [2.19, 4.21, 3.53], [4.47, 7.26, 7.24], [7.07, 8.7, 0.28], [6.92, 1.3, 3.0], [4.74, 3.35, 7.3], [5.23, 0.63, 7.06], [10.24, 6.13, 2.15], [2.81, 5.3, 7.96], [3.06, 1.51, 8.83], [6.02, 2.85, 5.02], [11.05, 3.08, 3.37], [4.8, 0.66, 4.5], [8.89, 5.96, 7.36], [4.86, 2.67, 2.55], [5.42, 8.43, 2.12], [1.87, 7.76, 7.76], [8.88, 2.04, 10.23], [3.88, 3.35, 10.66], [6.65, 4.96, 6.39], [9.41, 3.37, 7.58], [6.21, 11.09, 0.57], [6.72, 6.15, 8.8], [4.24, 4.57, 5.03], [10.38, 10.09, 0.11], [6.94, 3.84, 10.5], [3.38, 0.83, 0.23], [1.95, 1.55, 4.3], [5.17, 6.0, 0.59], [5.39, 1.56, 9.67], [2.98, 8.95, 3.82], [7.58, 7.01, 2.14], [3.3, 7.93, 0.94], [0.93, 8.26, 0.44], [3.81, 6.42, 2.84], [10.83, 9.91, 6.05], [1.31, 0.07, 7.8], [5.08, 9.55, 5.99], [9.39, 4.7, 9.78], [1.86, 3.96, 6.05], [10.77, 8.96, 2.54], [1.75, 5.75, 0.47], [10.25, 7.35, 4.51], [10.58, 2.03, 5.72], [5.88, 10.2, 9.24], [8.9, 3.83, 1.06], [1.34, 7.1, 2.76], [7.4, 1.15, 8.26], [9.45, 7.7, 10.35], [0.99, 1.18, 10.41]], "Si": [[9.87, 2.26, 4.18], [0.32, 9.62, 1.18], [9.75, 4.88, 8.18], [10.95, 10.44, 7.59], [6.85, 10.12, 10.63], [5.74, 10.97, 5.65], [10.57, 2.24, 7.3], [1.77, 1.05, 0.77], [7.11, 8.54, 2.0], [8.5, 3.58, 10.66], [9.67, 9.26, 10.0], [5.91, 0.52, 8.53], [10.84, 7.34, 3.01], [7.96, 0.1, 3.63], [3.89, 1.84, 10.19], [2.93, 6.78, 7.11], [5.6, 1.92, 3.73], [1.51, 2.67, 3.24], [1.87, 7.16, 1.21], [5.38, 4.02, 6.02], [4.61, 7.13, 1.56], [1.45, 1.31, 8.88], [7.26, 6.28, 7.3], [8.74, 0.79, 9.17], [3.46, 7.47, 4.15], [1.45, 4.37, 7.61], [2.66, 4.87, 4.95], [5.48, 7.98, 6.14]]}}, "density": {"method": "The volume that VASP's r²SCAN+rVV10 gave after the learned potential's quench.", "known_error": "It was 4% from the measured density (root mean square) in 45 oxide glasses and dense films.", "g_per_cm3": 2.76}, "thermal_conductivity": {"method": "Calculated by the harmonic theory of Allen and Feldman, in r²SCAN+rVV10 without spin, by our plane-wave PAW DFT code. That relaxed the cell's atoms again at its volume, to 0.003 eV/Å, and found its force constants by perturbation theory, at 500 eV and Γ. They were interpolated to 4×4×4 wavevectors, with the long-ranged forces of the Born charges. A mode's diffusivity sums its couplings to the others by the heat flux, and we gave that sum's delta function a Gaussian's standard deviation of 1.3 meV, which is four spacings of the lower half of the modes. The modes have Bose–Einstein statistics, and the structure is frozen at every temperature. Anharmonicity, the long free paths of sound waves, any electrons' heat and a film's interfaces are left out.", "known_error": "It usually reads low, and it failed its check on films. For about 55 bulk oxide glasses at room temperature, it gave a median 0.8 of the measured value, and 0.65 to 1.1 for eight in ten. About a quarter of those were measured as diffusivities, which we multiplied by our own heat capacities. For 19 oxide and nitride films the median was 0.8 too, but that range was 0.5 to 1.6, and it predicted the changes between one laboratory's films no better than assuming none. In–Zn and In–Ga–Zn oxides read 0.45 to 0.75, and no oxide of Hf or Zr could be checked. Other temperatures are nearly unchecked, and the cold values can be much lower still, as Si₃N₄'s was at 100 K.", "at_300_k_w_per_m_k": 0.851, "along_x_y_and_z_at_300_k_w_per_m_k": [0.891, 0.847, 0.816], "by_temperature_w_per_m_k": {"100 K": 0.433, "150 K": 0.599, "200 K": 0.711, "250 K": 0.791, "300 K": 0.851, "400 K": 0.932, "500 K": 0.982, "600 K": 1.01}}, "dielectric_response": {"method": "Perturbation theory in r²SCAN+rVV10 by our DFT code, on a shifted 2×2×2 mesh, with the ions' part from the harmonic modes at Γ. One soft mode can dominate that part in a cell.", "known_error": "These weren't themselves checked against measurements. In 356 oxide cells both constants were a median 2% above those of a method in VASP, whose static constant erred by about 25% against measured oxides. That one was 1.6 to 1.8 times too high for five of nine films with much La or Zr, and only 0.4 to 0.6 of the four highest measured constants, those of Nb₂O₅, SrTa₂O₆, LaLuO₃ and a bismuth borate.", "electronic_dielectric_constant": 2.81, "static_dielectric_constant": 7.95, "mean_born_charges_e": {"Ca": 2.4, "N": -2.14, "O": -1.81, "Si": 3.1}}, "run_times": ["r²SCAN+rVV10 relaxation, perturbation theory with a field and Allen–Feldman sums in our DFT code (104 atoms): 441 s on 16 vCPUs (AMD EPYC)."]}